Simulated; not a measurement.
{"formula": "Ca2AsI", "space_group": "R-3m", "property": "effective masses", "method": {"name": "r²SCAN+rVV10 without spin–orbit coupling or phonons, as the bare bands' conductivity masses, averaged over each edge's carriers at 300 K", "program": "The DFT code and BoltzTraP2 26.3.1", "known_error": "In our tests against HSE06 with spin–orbit coupling, r²SCAN's mean masses were 8% off for the electrons of 12 semiconductors and 13% off for the holes of nine, which were mostly too light."}, "notes": ["A carrier's mass is the harmonic mean over directions.", "The distance to the next band is the least at one k-point, among the states within 0.1 eV of the edge.", "Spin–orbit coupling on its heavy atoms can change the masses markedly.", "Spin–orbit coupling splits a degenerate valence top, and can make the holes' density-of-states mass lighter.", "Coordinates of k are in the reciprocal axes of the conventional cell.", "The remaining notes are on the crystal's structure and ground state.", "The gap in r²SCAN+rVV10 is typically 20 to 30% too narrow, by our tests."], "structure": {"cell": {"a": 4.361, "c": 22.166}, "sites": [["Ca", "6c", 0, 0, 0.2683], ["As", "3a", 0, 0, 0], ["I", "3b", 0, 0, 0.5]], "relaxed_in": "r²SCAN+rVV10", "starting_structure": "a measured one from the Crystallography Open Database"}, "values": {"electron_mass_mₑ": 0.45, "electron_masses_by_direction_mₑ": {"in the ab plane": 0.43, "along c": 0.48}, "electron_density_of_states_mass_mₑ": 1.1, "effective_density_of_conduction_states_at_300_K_per_cm3": 2.9e+19, "conduction_bottom_at": "zone-boundary point k = (0, 0.5, 1)", "distance_to_the_next_conduction_band_eV": 1.31, "hole_mass_mₑ": 1.7, "hole_masses_by_direction_mₑ": {"in the ab plane": 1.4, "along c": 2.5}, "hole_density_of_states_mass_mₑ": 2.4, "effective_density_of_valence_states_at_300_K_per_cm3": 9.6e+19, "valence_top_at": "Γ", "distance_to_the_next_valence_band_eV": 0.0}, "ground_state": {"method": "r²SCAN+rVV10", "program": "dft", "energy_above_hull_meV_per_atom": 0, "magnetic_order": "none"}, "notes_on_the_results": {"notes": ["Two bands meet at the valence top."]}, "run_times": {"this_property": ["r²SCAN+rVV10 single point with band energies, 6 runs (4 atoms, 81 k-points): from 5 s (bands at 58 k-points) to 15 s (bands at 236 k-points) on 4 vCPUs (AMD EPYC), summing to 68 s.", "BoltzTraP2, band interpolation and Boltzmann transport (4 atoms, 3 bands, 662 irreducible k-points): 31 s on 4 vCPUs (Intel Xeon).", "Together these used 6.6 vCPU-minutes."]}}